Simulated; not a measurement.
{"material": "amorphous Sn₃₁Zn₃₀Mg₂₄Ga₁₅ oxide", "nominal_atomic_percent": {"Ga": 6.29, "Mg": 10.06, "O": 58.07, "Sn": 13.0, "Zn": 12.58}, "how_its_cells_were_made": "The learned potential PET-MAD-S 1.6 cooled 6 melts of about 99 atoms (starting temperature 3100 to 3600 K) at 67 to 79 K/ps, with its pressure corrected to DFT's, to 45% of their starting temperature, and then to 300 K in a few ps. VASP, in r²SCAN+rVV10 without spin, then relaxed each glass's atoms and volume at 0 K. Springs kept the hot anions from pairing. So fast a quench leaves more disorder than a real glass has, and the composition may really crystallise or unmix.", "cell": "Number 6 of 6. One cell's values scatter about the glass's.", "atoms_in_the_cell": {"Ga": 8, "Mg": 10, "O": 59, "Sn": 12, "Zn": 13}, "structure": {"method": "A learned potential's quench, last relaxed in r²SCAN+rVV10 by our DFT code.", "cubic_cell_side_angstrom": 10.74, "positions_angstrom": {"Ga": [[1.17, 1.49, 1.47], [4.06, 4.46, 2.7], [1.2, 9.36, 2.16], [9.63, 9.54, 4.86], [7.3, 1.76, 0.71], [2.91, 7.35, 2.95], [6.24, 9.44, 0.3], [1.01, 3.69, 8.39]], "Mg": [[9.86, 3.96, 10.56], [8.5, 1.84, 4.0], [1.65, 8.54, 5.12], [10.39, 6.99, 3.09], [9.03, 6.48, 8.07], [0.9, 0.82, 4.9], [6.01, 6.09, 7.9], [6.82, 0.66, 6.51], [9.38, 10.06, 1.39], [0.95, 5.92, 5.9]], "O": [[7.28, 2.41, 2.44], [9.95, 3.07, 8.63], [7.38, 5.68, 1.57], [2.83, 1.79, 0.72], [2.55, 6.57, 1.05], [1.04, 7.72, 6.69], [1.23, 4.18, 4.76], [0.61, 9.76, 3.94], [4.35, 6.18, 3.26], [10.55, 5.47, 1.88], [4.8, 5.54, 6.37], [4.49, 7.55, 8.4], [6.61, 9.53, 9.12], [9.53, 8.42, 8.44], [2.58, 10.06, 7.95], [10.67, 2.81, 1.17], [2.41, 4.14, 2.02], [7.89, 10.0, 5.56], [4.14, 5.07, 9.6], [6.66, 4.04, 7.56], [1.26, 1.91, 3.31], [1.39, 6.91, 3.97], [1.71, 5.02, 7.42], [10.6, 10.71, 8.97], [9.74, 5.98, 10.0], [8.7, 10.56, 3.22], [6.38, 7.82, 4.48], [5.44, 0.06, 3.79], [8.15, 0.97, 7.97], [1.19, 4.6, 10.2], [7.48, 3.35, 10.46], [4.51, 3.31, 4.03], [7.18, 6.02, 9.45], [6.79, 2.12, 5.23], [9.73, 5.51, 6.33], [1.17, 2.1, 7.09], [0.49, 10.64, 1.12], [5.91, 0.55, 0.68], [10.68, 10.26, 6.33], [4.58, 0.85, 8.73], [7.45, 6.98, 6.98], [6.38, 8.75, 2.0], [1.63, 7.8, 9.66], [9.41, 3.65, 3.67], [2.93, 9.0, 2.19], [8.63, 0.66, 0.1], [9.16, 7.83, 4.31], [5.27, 6.82, 0.56], [4.85, 3.84, 1.11], [4.31, 9.32, 10.44], [2.84, 0.84, 5.51], [10.69, 8.1, 1.5], [3.52, 8.36, 4.77], [6.94, 4.99, 4.5], [9.78, 1.87, 5.56], [8.24, 8.86, 0.25], [4.01, 3.0, 6.62], [5.4, 9.95, 6.58], [2.59, 2.79, 9.01]], "Sn": [[10.13, 1.23, 7.44], [3.04, 1.39, 7.53], [8.59, 10.03, 9.3], [0.76, 9.0, 8.13], [0.66, 6.53, 0.27], [3.65, 7.31, 10.25], [6.97, 9.57, 3.68], [4.62, 9.57, 8.38], [6.11, 5.01, 0.02], [2.95, 3.73, 0.04], [0.53, 3.84, 2.86], [5.83, 3.83, 5.75]], "Zn": [[4.07, 10.18, 4.95], [9.96, 3.81, 5.58], [5.69, 1.87, 3.43], [6.06, 6.91, 2.49], [6.82, 8.59, 6.44], [7.84, 2.98, 8.54], [8.25, 6.95, 0.11], [3.55, 4.69, 7.67], [8.16, 6.36, 5.26], [2.73, 2.9, 4.97], [4.74, 6.98, 5.18], [4.11, 0.63, 10.73], [7.81, 4.34, 2.87]]}}, "density": {"method": "The volume that VASP's r²SCAN+rVV10 gave after the learned potential's quench.", "known_error": "It was 4% from the measured density (root mean square) in 45 oxide glasses and dense films.", "g_per_cm3": 5.39}, "thermal_conductivity": {"method": "Calculated by the harmonic theory of Allen and Feldman, in r²SCAN+rVV10 without spin, by our plane-wave PAW DFT code. That relaxed the cell's atoms again at its volume, to 0.003 eV/Å, and found its force constants by perturbation theory, at 500 eV and Γ. They were interpolated to 4×4×4 wavevectors, with the long-ranged forces of the Born charges. A mode's diffusivity sums its couplings to the others by the heat flux, and we gave that sum's delta function a Gaussian's standard deviation of 1.1 meV, which is four spacings of the lower half of the modes. The modes have Bose–Einstein statistics, and the structure is frozen at every temperature. Anharmonicity, the long free paths of sound waves, any electrons' heat and a film's interfaces are left out.", "known_error": "It usually reads low, and it failed its check on films. For about 55 bulk oxide glasses at room temperature, it gave a median 0.8 of the measured value, and 0.65 to 1.1 for eight in ten. About a quarter of those were measured as diffusivities, which we multiplied by our own heat capacities. For 19 oxide and nitride films the median was 0.8 too, but that range was 0.5 to 1.6, and it predicted the changes between one laboratory's films no better than assuming none. In–Zn and In–Ga–Zn oxides read 0.45 to 0.75, and no oxide of Hf or Zr could be checked. Other temperatures are nearly unchecked, and the cold values can be much lower still, as Si₃N₄'s was at 100 K.", "at_300_k_w_per_m_k": 0.845, "along_x_y_and_z_at_300_k_w_per_m_k": [0.8, 0.909, 0.826], "by_temperature_w_per_m_k": {"100 K": 0.452, "150 K": 0.611, "200 K": 0.719, "250 K": 0.794, "300 K": 0.845, "400 K": 0.908, "500 K": 0.941, "600 K": 0.961}}, "dielectric_response": {"method": "Perturbation theory in r²SCAN+rVV10 by our DFT code, on a shifted 2×2×2 mesh, with the ions' part from the harmonic modes at Γ. One soft mode can dominate that part in a cell.", "known_error": "These weren't themselves checked against measurements. In 356 oxide cells both constants were a median 2% above those of a method in VASP, whose static constant erred by about 25% against measured oxides. That one was 1.6 to 1.8 times too high for five of nine films with much La or Zr, and only 0.4 to 0.6 of the four highest measured constants, those of Nb₂O₅, SrTa₂O₆, LaLuO₃ and a bismuth borate.", "electronic_dielectric_constant": 3.79, "static_dielectric_constant": 12.8, "mean_born_charges_e": {"Ga": 2.85, "Mg": 2.09, "O": -2.0, "Sn": 3.9, "Zn": 2.11}}, "run_times": ["r²SCAN+rVV10 relaxation, perturbation theory with a field and Allen–Feldman sums in our DFT code (102 atoms): 684 s on 16 vCPUs (AMD EPYC)."]}